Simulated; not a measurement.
{"formula": "Sc6As3Se2S", "space_group": "C2/m", "property": "Bader charges", "method": {"name": "r²SCAN, with Bader's analysis of the density", "program": "our DFT code", "known_error": "In our tests on over 100 crystals, our DFT code's and VASP's mean charges of an element differed by 0.01 e in the median, and by about 0.3 e at most, in perchlorates, where our DFT code's match a calculation with all the electrons."}, "notes": ["A Bader charge is not an oxidation state: in a salt it's usually smaller, and in an alloy it also counts how the atoms share the space.", "Our own script averages the atoms' charges, and gives any maximum of the density on a bond between two like atoms of a non-metal or metalloid to those atoms.", "Electrons between the atoms, as in an electride, count as an atom's unless the density has a maximum there."], "structure": {"cell": {"a": 16.755, "b": 3.836, "c": 7.693, "beta": 103.33}, "sites": [["Sc", "4i", 0.163, 0, 0.0919], ["Sc", "4i", 0.1651, 0, 0.5739], ["Sc", "4i", 0.4966, 0, 0.7474], ["As", "2a", 0, 0, 0], ["As", "4i", 0.3321, 0, 0.6653], ["Se", "4i", 0.3337, 0, 0.1663], ["S", "2c", 0, 0, 0.5]], "relaxed_in": "r²SCAN", "starting_structure": "a calculated one from the Alexandria database"}, "values": {"mean_charges_e": {"Sc": 1.65, "As": -1.81, "Se": -1.46, "S": -1.56}, "mean_basin_volumes_Å3": {"Sc": 11.2, "As": 29.4, "Se": 29.2, "S": 26.9}}, "ground_state": {"method": "r²SCAN", "program": "our DFT code", "energy_above_hull_meV_per_atom": 13, "magnetic_order": "none"}, "run_times": {"this_property": ["Our DFT code, r²SCAN single point with Bader charges (12 atoms, 392 k-points): 19 s on 16 vCPUs (AMD EPYC)."]}}